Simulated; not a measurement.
{"formula": "RbAuI3", "space_group": "C2/m", "property": "relaxed structure and ground state", "method": {"name": "vdW-DF3-opt2", "program": "VASP 6.6.1", "in_general": "The crystal is relaxed with density functional theory in VASP, a plane-wave PAW code, using vdW-DF3-opt2, a nonlocal van der Waals functional, with spin. DFT starts from a learned potential's guess (PET-MAD or PET-OMat) where that lies near the starting structure, and from the starting structure too where the guess goes far. A few collinear magnetic orders are tried wherever a moment survives, and the relaxation keeps the starting symmetry unless such an order lowers it. All this is at 0 K, for perfectly ordered crystals, without zero-point energy, spin–orbit coupling or a Hubbard U. VASP gives the energies, forces and stresses, and our own optimiser moves the atoms and the cell, with the stress corrected for the finite cutoff.", "caveats": ["Spin–orbit coupling, which is left out, may narrow or close this gap. In our tests on 207 iodides, pooled over methods from PBE and r²SCAN to hybrids and G₀W₀, it took 0.2 eV off the gap in the median, and up to 0.5."]}, "values": {"volume_Å3_per_atom": 39.37, "density_g_per_cm3": 5.59, "formation_energy_eV_per_atom": -0.661, "band_gap_eV": 0.46, "least_direct_gap_eV": 0.51, "magnetic_order": "none"}, "structure": {"cell": {"a": 13.201, "b": 7.883, "c": 8.591, "beta": 118.26}, "sites": [["Rb", "4i", 0.2225, 0, 0.7194], ["Au", "2a", 0, 0, 0], ["Au", "2d", 0, 0.5, 0.5], ["I", "4i", 0.2254, 0, 0.1464], ["I", "8j", 0.0386, 0.2602, 0.3101]], "relaxed_in": "vdW-DF3-opt2", "starting_structure": "a measured one from the Crystallography Open Database", "before_relaxation": {"space_group": "C2/m", "cell": {"a": 13.594, "b": 7.932, "c": 8.725, "beta": 119.74}, "sites": [["Rb", "4i", 0.2328, 0, 0.7357], ["Au", "2a", 0, 0, 0], ["Au", "2d", 0, 0.5, 0.5], ["I", "4i", 0.2172, 0, 0.1493], ["I", "8j", 0.0357, 0.2656, 0.3177]]}}, "measured": ["Measured at 295 K: a = 13.594 Å, b = 7.932 Å, c = 8.725 Å and β = 119.74° (Matsushita et al., Acta Crystallographica E, 2005; COD 2206809). The relaxed volume is 3.6% smaller. In the measured cell, the relaxed fractional coordinates put every atom within 0.15 Å of its measured place. One Au atom's 2 nearest I in the measured crystal lie at a mean of 2.57 Å, and in the relaxed one the same atoms lie at a mean of 2.63 Å. Either the calculation or the measurement may be at fault, since published coordinates are often much less sure than the cell."], "notes_on_the_results": {"notes": ["Relaxed RbAuI₃: space group C2/m, 10 atoms in the primitive cell, 39.37 Å³ per atom, 5.59 g/cm³", "Neighbours: Rb has 9 I at 3.65 to 4.07 Å. Au1 has 6 I (2 at 2.63 and 4 at 3.21 Å, the nearest two 180° apart). Au2 has 6 I (4 at 2.70 and 2 at 3.46 Å) [AuI₄ square]. I1 has 2 Au at 2.63 and 3.46 Å and 3 Rb (1 at 3.65 and 2 at 4.07 Å). I2 has 2 Au at 2.70 and 3.21 Å (162° apart) and 3 Rb (2 at 3.79 and 1 at 3.91 Å).", "Formation energy: −0.661 eV per atom, from bcc Rb (space group Im-3m), fcc Au (space group Fm-3m) and solid I₂ (space group Cmce).", "Magnetism: no moments survive from a start with parallel spins.", "Band gap (vdW-DF3-opt2): 0.46 eV, indirect, from a point near k = (0.67, 0, −0.44) to a point near k = (0, 0.51, 0). The least direct gap is 0.51 eV, at a point near k = (0.02, 0.49, 0). Spin–orbit coupling, which is left out, may narrow or close this gap. In our tests on 207 iodides, pooled over methods from PBE and r²SCAN to hybrids and G₀W₀, it took 0.2 eV off the gap in the median, and up to 0.5. Here k is in the reciprocal axes of the conventional cell."]}, "run_times": {"this_calculation": ["VASP, vdW-DF3-opt2 single point, 2 runs (10 atoms): 1.9 min (4×4×4 k-mesh) and 3.1 min (16 k-points, spin-polarised, light settings) on 16 vCPUs (AMD EPYC).", "The learned potential PET-OMat, finite-difference Hessian to precondition DFT's relaxation, 2 runs (10 atoms): 12 s each on 4 vCPUs (AMD EPYC).", "VASP, vdW-DF3-opt2 relaxation, 2 runs (10 atoms): 6.1 min (24 k-points, 6 steps) and 6.2 min (60 k-points, 3 steps) on 16 vCPUs (AMD EPYC).", "VASP, vdW-DF3-opt2 single point with band energies (10 atoms, 60 k-points, bands at 207 k-points): 7.0 min on 16 vCPUs (AMD EPYC).", "Together these used 6.5 vCPU-hours."]}}